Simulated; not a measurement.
{"formula": "Mg2HfO4", "space_group": "C2/m", "property": "point defect", "of": {"defect": "O vacancy", "site": ["O", "4i", 0.1628, 0, 0.3217]}, "method": {"name": "HSE06 supercell at one k-point, with the atoms held where r²SCAN left them after a search in PBEsol, and corrected for its size", "program": "VASP 6.6.1, with our DFT code for the band gap and the permittivities, and pydefect 0.10.1 for the correction", "known_error": "Seven anion vacancies' levels were 0.5 eV from measured ones on average."}, "notes": ["VASP then ran HSE06 on three of the defect's structures and on the perfect cell, with the atoms held. Those are the states that were stable in r²SCAN or might become so, and the hybrid hasn't tested any other charge. The valence-band top is the perfect cell's highest level, moved by r²SCAN's step from its k-point to the true top, and the gap of 5.5 eV is HSE06's by our DFT code. These values leave out spin–orbit coupling, which hardly changes the ground state's gap.", "The remaining notes are on the crystal's structure and ground state.", "The gap in r²SCAN is typically 20 to 30% too narrow, by our tests."], "caution": "Some of these results are doubtful; see the notes after them.", "structure": {"cell": {"a": 10.979, "b": 3.302, "c": 5.133, "beta": 106.39}, "sites": [["Mg", "4i", 0.3538, 0, 0.4777], ["Hf", "2a", 0, 0, 0], ["O", "4i", 0.1628, 0, 0.3217], ["O", "4i", 0.4478, 0, 0.2057]], "relaxed_in": "r²SCAN", "starting_structure": "a calculated one from the Alexandria database"}, "values": {"host_band_gap_eV": 5.49, "stable_charges": [2, 1, 0], "further_charges_may_be_stable": true, "transition_levels": [{"charges": "+2/+1", "above_valence_band_eV": 3.13, "below_conduction_band_eV": 2.35}, {"charges": "+1/0", "above_valence_band_eV": 3.88, "below_conduction_band_eV": 1.6}]}, "ground_state": {"method": "r²SCAN", "program": "our DFT code", "energy_above_hull_meV_per_atom": 90, "magnetic_order": "none"}, "notes_on_the_results": {"notes": ["Charges from +2 to 0 were calculated, in a supercell of 63 atoms whose images lie 9.8 Å apart. There, at one mean-value k-point, away from Γ, VASP relaxed seven defect structures with PBEsol, and then, with r²SCAN, the best at each charge that the defect held. A relaxation stops, often at its first step in the second functional, once it is predicted to gain under 4 meV more in the first or 8 meV in the second, and that gain is counted. One that runs out of steps may have up to 50 meV left. The size correction (after Kumagai and Oba) uses a static permittivity of 5.6 to 19.1 by axis. Of two sites it is on the one that is lowest at a charge of +2, by 0.15 eV in PBEsol. Its other charges were started only there, and on another site its levels may differ.", "As the Fermi level rises through the gap, the defect's charge goes from +2 to +1, then 0. (+2/+1) lies 3.13 eV above the valence-band top and 2.35 eV below the conduction-band bottom. (+1/0) lies 3.88 eV above the valence-band top and 1.60 eV below the conduction-band bottom. No negative state was found to be stable in the gap.", "Counting from the valence-band top, the study from r²SCAN's energies, in the same gap, has (+2/+1) at 3.09 eV; (+1/0) at 3.95 eV.", "At a charge of +2, its 3 nearest Mg (at first 1.98 to 2.02 Å away) move about 0.25 Å outwards, and its nearest Hf (at first 2.06 Å away) moves about 0.2 Å outwards. At a charge of +1, with one unpaired electron, its 3 nearest Mg (at first 1.98 to 2.02 Å away) move about 0.1 Å outwards, and its nearest Hf (at first 2.06 Å away) moves about 0.15 Å outwards. At a charge of 0, its 3 nearest Mg (at first 1.98 to 2.02 Å away) move about 0.05 Å inwards, and its nearest Hf (at first 2.06 Å away) moves about 0.1 Å outwards.", "No run was made at a negative charge, since the search stops where PBEsol shows no level of the defect's own for more electrons, so such a state isn't ruled out.", "HSE06 often makes so wide a gap too narrow, by a few tenths of an eV or, in the widest, by over 2 eV, so levels may lie further from one edge or both than is given, and one just inside the true gap may be missed."]}, "run_times": {"this_property": ["Our DFT code, r²SCAN single point (7 atoms, 120 k-points): 6 s on 4 vCPUs (AMD EPYC).", "Our DFT code, HSE06 single point with band energies (7 atoms, 72 k-points, bands at 1 k-point): 24 s on 16 vCPUs (AMD EPYC).", "Our DFT code, r²SCAN single point with band energies (7 atoms, 225 k-points, bands at 4 k-points): 8 s on 4 vCPUs (AMD EPYC).", "Our DFT code, r²SCAN DFPT Γ-point phonons, permittivity and Born charges with their ground state (7 atoms, 120 k-points, further k-points of its own for the field's response): 14 s on 16 vCPUs (AMD EPYC).", "pydefect, finite-size charge corrections, 9 runs: 2 to 4 s each on 4 vCPUs (AMD EPYC), summing to 25 s.", "Its runs, timed or not, include those on the perfect crystal, and the semilocal search for the defect's structures."]}}